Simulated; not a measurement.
{"formula": "PdPt6B3", "space_group": "P1", "property": "relaxed structure and formation energy", "method": {"name": "r²SCAN", "program": "our DFT code", "known_error": "On alloys and other crystals with few anions or none in our tests, it missed measured formation enthalpies by 0.05 eV per atom and volumes by 1.5% on average. Its competing phases and elements may have used any of our builds. Put on one zero, their energies agreed within 0.13 meV per atom in nine of ten, but about one magnetic run in fifty ended in another state."}, "notes": ["A learned potential took the relaxation's first steps, and DFT finished it. No distortion of lower symmetry was looked for, except any that an order of spins or orbitals brings, so the crystal may be unstable against one.", "The values with spin–orbit coupling rest on a further run, with no atom moved. All the others leave it out. In our tests on six compounds, our DFT code and VASP differed by 0.01 eV per atom on average in the coupling's effect on the formation energy.", "The hull is built from a list of measured and predicted phases of these elements, in the same method. Most of those were relaxed by a learned potential and then loosely by DFT, which in a few left the potential's cell as it was.", "In our tests the cohesive energies of 22 transition metals missed by 0.4 eV per atom on average, and a compound carries its elements' errors in proportion.", "The states at the Fermi level are averaged over about 0.1 eV.", "A label such as Pt1 counts that element's sites, in the structure's order.", "The formation energy is relative to fcc Pd (ferromagnetic in r²SCAN, unlike the real metal; the moments lower that metal by about 10 meV per Pd atom), fcc Pt and α-rhombohedral B.", "Our list of phases has no other structure of this formula, so none was compared."], "values": {"formation_energy_eV_per_atom": -0.21, "energy_above_hull_meV_per_atom": 67, "cohesive_energy_eV_per_atom": 5.89, "band_gap_eV": 0.0, "states_at_fermi_level_per_eV_per_atom": 0.37, "unenhanced_sommerfeld_coefficient_mJ_per_K2_per_mol_of_atoms": 0.88, "density_g_per_cm3": 15.98, "volume_Å3_per_atom": 13.61, "magnetic_order": "none", "formation_energy_with_spin_orbit_eV_per_atom": -0.179, "band_gap_with_spin_orbit_eV": 0.0, "states_at_fermi_level_with_spin_orbit_per_eV_per_atom": 0.38, "dimensions_of_bonding": 3, "is_polar": true, "nearest_neighbours_Å": {"Pt–B": 2.08, "Pd–B": 2.12}, "neighbours": {"Pd": "1 B at 2.12 Å and 9 Pt at 2.76 to 3.02 Å", "Pt1": "3 B (1 at 2.18, 1 at 2.21 and 1 at 2.41 Å), 7 Pt at 2.77 to 3.03 Å and 2 Pd at 2.90 and 3.02 Å", "Pt2": "3 B (1 at 2.10, 1 at 2.20 and 1 at 2.24 Å), 7 Pt at 2.72 to 3.01 Å and 1 Pd at 2.95 Å", "Pt3": "2 B at 2.12 and 2.15 Å (96° apart), 7 Pt at 2.72 to 2.92 Å and 2 Pd at 2.76 and 2.96 Å", "Pt4": "2 B at 2.08 and 2.10 Å (103° apart), 6 Pt at 2.58 to 2.79 Å and 2 Pd at 2.86 and 2.88 Å", "Pt5": "3 B (1 at 2.12, 1 at 2.13 and 1 at 2.15 Å), 6 Pt at 2.58 to 3.09 Å and 1 Pd at 2.78 Å", "Pt6": "3 B (1 at 2.09, 1 at 2.13 and 1 at 2.16 Å), 7 Pt at 2.84 to 3.09 Å and 1 Pd at 2.86 Å", "B1 and B2": "6 Pt at 2.08 to 2.41 Å", "B3": "4 Pt at 2.10 to 2.18 Å and 1 Pd at 2.12 Å"}, "lowest_mixture_of_other_formulas": [{"formula": "PdPt3B2", "space_group": "Pm", "share_of_atoms": 0.6, "formation_energy_eV_per_atom": -0.302, "structure_is_from": "OQMD"}, {"formula": "Pt3B", "space_group": "P222_1", "share_of_atoms": 0.4, "formation_energy_eV_per_atom": -0.238, "structure_is_by_analogy": true}], "energy_above_that_mixture_meV_per_atom": 67}, "structure": {"cell": {"a": 5.497, "b": 5.531, "c": 5.692, "alpha": 66.34, "beta": 86.89, "gamma": 60.75}, "sites": [["Pd", "1a", 0, 0, 0], ["Pt", "1a", 0.024, 0.4153, 0.2048], ["Pt", "1a", 0.3149, 0.8055, 0.6121], ["Pt", "1a", 0.5091, 0.9255, 0.1542], ["Pt", "1a", 0.5218, 0.426, 0.1308], ["Pt", "1a", 0.5647, 0.1758, 0.6311], ["Pt", "1a", 0.9276, 0.5751, 0.6302], ["B", "1a", 0.3083, 0.3874, 0.8684], ["B", "1a", 0.6541, 0.724, 0.8835], ["B", "1a", 0.9392, 0.1989, 0.5875]], "relaxed_in": "r²SCAN", "before_relaxation": {"source": "a calculated one from the Alexandria database", "space_group": "P1", "cell": {"a": 5.525, "b": 5.571, "c": 5.741, "alpha": 66.58, "beta": 87.78, "gamma": 60.78}, "sites": [["Pd", "1a", 0, 0, 0], ["Pt", "1a", 0.0293, 0.4162, 0.2111], ["Pt", "1a", 0.308, 0.8066, 0.6165], ["Pt", "1a", 0.51, 0.9246, 0.1608], ["Pt", "1a", 0.529, 0.4227, 0.137], ["Pt", "1a", 0.5533, 0.1807, 0.6359], ["Pt", "1a", 0.919, 0.577, 0.6369], ["B", "1a", 0.3046, 0.3891, 0.8763], ["B", "1a", 0.6511, 0.7274, 0.8891], ["B", "1a", 0.9288, 0.2046, 0.5851]]}}, "notes_on_the_results": {"notes": ["No lower state came from starting with parallel spins."]}, "run_times": {"relaxation_and_ground_state": ["The learned potential PET-MAD, first guess at the structure, which DFT may not use (10 atoms): 13 s on 4 vCPUs (AMD EPYC).", "Our DFT code, r²SCAN single point (10 atoms, 4×4×4 k-mesh, spin-polarised): 22 s on 4 vCPUs (AMD EPYC).", "Our DFT code, r²SCAN single point, 4 runs (10 atoms): from 11 s (252 k-points, light settings) to 23 s (648 k-points) on 16 vCPUs (AMD EPYC), summing to 66 s.", "Our DFT code, r²SCAN relaxation, 2 runs (10 atoms): 27 s (294 k-points, 7 steps) and 43 s (648 k-points, 6 steps) on 16 vCPUs (AMD EPYC).", "Our DFT code, r²SCAN single point with band energies (10 atoms, 7×7×7 k-mesh, bands at 814 k-points): 32 s on 16 vCPUs (AMD EPYC).", "Our DFT code, r²SCAN single point with density of states (10 atoms, 180 k-points, 1,440-point k-mesh for the density of states): 26 s on 16 vCPUs (AMD EPYC).", "Our DFT code, r²SCAN+SOC single point with density of states (10 atoms, 180 k-points, 1,440-point k-mesh for the density of states): 2.1 min on 16 vCPUs (AMD EPYC).", "Together these used 88 vCPU-minutes."]}}